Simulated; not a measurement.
{"material": "amorphous NbTaO₅ on 4H-SiC", "family": "amorphous insulators on GaN and silicon carbide", "design": {"channel": "4H-SiC", "host": "Nb", "guest": "Ta", "share": 0.5, "nitrogen": 0}, "what": "one periodic stack of amorphous NbTaO₅ and 4H-SiC(0001), with two interfaces", "formula": "Nb13Ta13C120H24O77Si120", "method": "Quenched from the melt with the learned potential PET-MAD, and partly relaxed in r²SCAN with the channel's inner planes held. The barriers use this stack's line-up, HSE06 edges for the channel, and dielectric-dependent PBE0 edges for the vibrating glass. The channel is two mirrored halves, whose backs are capped with hydrogen and face each other across a gap.", "check_against_measurements": {"summary": "Barriers for holes were compared with 18 photoemission values from three groups, mostly of simple oxides on GaN. A change of insulator within one group's values was 0.63 eV off, against 1.03 eV for predicting no change, but among the metal oxides alone it was hardly better than predicting no change. Barriers for electrons failed the same check (1.6 eV off, no better than no change), and oxynitrides, the interface's own dipole and the other properties are unchecked.", "properties": {"barrier for holes": {"bar": "missed, with an error in a change of 0.63 eV, where 0.5 was allowed and predicting no change gives 1.03", "least_change_taken_as_resolved": "0.65 eV"}}, "failed": {"barrier for electrons": "an error in a change of 1.63 eV, against a bar of 0.50 and 1.60 for predicting no change"}}, "known_limit": "Against 12 measured cases on GaN and SiC, ten of this method's conduction edges were within about 0.8 eV, as often high as low. MgO's was about 3 eV too low, and that of an oxide of Al and Ti 1.5 eV too high. So a change in the barrier for electrons between insulators was no better than predicting none.", "caveats": ["By our own rule, a cell is partly crystallised if its cations' strongest Bragg peak is over half a perfect crystal's. Glassy ones have 0.15 to 0.4 of it, and some lie between.", "The hybrid's gaps of these glasses can miss those of real films by about 2 eV either way. Silica's is 9.9 eV against a measured 8.9 (Afanas'ev and Stesmans, 2000), and MgO's barriers on GaN are 2.3 eV for holes and 0.1 for electrons, against a measured 1.2 and 2.8 (Supardan and colleagues, 2019)."], "quench_ps": 13.8, "partly_crystallised": false, "strongest_bragg_peak_of_the_cations": 0.328, "barriers_ev": {"electrons": 0.309, "holes": 1.642}, "r2scan_gap_at_one_k_point_ev": 1.534, "largest_force_left_ev_angstrom": 0.095, "structure_from_learned_potential": {"lattice_angstrom": [[9.228, 5.328, 0.0], [-9.228, 5.328, 0.0], [0.0, 0.0, 48.053]], "sites_fractional": [["Si", 0.9956, 0.497, 0.5697], ["Si", 0.1668, 0.8334, 0.5706], ["Si", 0.9969, 0.9992, 0.5699], ["Si", 0.1607, 0.3344, 0.5707], ["Si", 0.3338, 0.6665, 0.5697], ["Si", 0.3266, 0.1647, 0.5708], ["Si", 0.4968, 0.4996, 0.5689], ["Si", 0.6675, 0.8331, 0.5691], ["Si", 0.5066, 0.0057, 0.5723], ["Si", 0.6676, 0.3391, 0.5702], ["Si", 0.8313, 0.6686, 0.5705], ["Si", 0.8367, 0.1681, 0.5691], ["C", 0.1656, 0.6664, 0.5582], ["C", 0.3356, 0.0008, 0.5587], ["C", 0.1631, 0.1675, 0.5576], ["C", 0.3305, 0.4991, 0.5572], ["C", 0.5003, 0.8361, 0.5581], ["C", 0.496, 0.3311, 0.5577], ["C", 0.6646, 0.6655, 0.5565], ["C", 0.8326, 0.9996, 0.5564], ["C", 0.6685, 0.1709, 0.558], ["C", 0.8329, 0.5037, 0.557], ["C", 0.0002, 0.8334, 0.5575], ["C", 0.9989, 0.3347, 0.5558], ["Si", 0.1663, 0.6666, 0.5181], ["Si", 0.3341, 0.0002, 0.5185], ["Si", 0.1659, 0.1669, 0.5181], ["Si", 0.3326, 0.4996, 0.5178], ["Si", 0.5, 0.8343, 0.5182], ["Si", 0.499, 0.3325, 0.518], ["Si", 0.6664, 0.6664, 0.5176], ["Si", 0.8335, 0.0, 0.5175], ["Si", 0.6667, 0.1674, 0.5182], ["Si", 0.8332, 0.5006, 0.5178], ["Si", 1.0, 0.8331, 0.518], ["Si", 0.9998, 0.3335, 0.5174], ["C", 0.1667, 0.5, 0.5049], ["C", 0.3333, 0.8333, 0.5049], ["C", 0.1667, 1.0, 0.5049], ["C", 0.3333, 0.3333, 0.5049], ["C", 0.5, 0.6667, 0.5049], ["C", 0.5, 0.1667, 0.5049], ["C", 0.6667, 0.5, 0.5049], ["C", 0.8333, 0.8333, 0.5049], ["C", 0.6667, 1.0, 0.5049], ["C", 0.8333, 0.3333, 0.5049], ["C", 0.0, 0.6667, 0.5049], ["C", 0.0, 0.1667, 0.5049], ["Si", 0.1667, 0.5, 0.4655], ["Si", 0.3333, 0.8333, 0.4655], ["Si", 0.1667, 1.0, 0.4655], ["Si", 0.3333, 0.3333, 0.4655], ["Si", 0.5, 0.6667, 0.4655], ["Si", 0.5, 0.1667, 0.4655], ["Si", 0.6667, 0.5, 0.4655], ["Si", 0.8333, 0.8333, 0.4655], ["Si", 0.6667, 1.0, 0.4655], ["Si", 0.8333, 0.3333, 0.4655], ["Si", 0.0, 0.6667, 0.4655], ["Si", 0.0, 0.1667, 0.4655], ["C", 0.1667, 0.6667, 0.4524], ["C", 0.3333, 0.0, 0.4524], ["C", 0.1667, 0.1667, 0.4524], ["C", 0.3333, 0.5, 0.4524], ["C", 0.5, 0.8333, 0.4524], ["C", 0.5, 0.3333, 0.4524], ["C", 0.6667, 0.6667, 0.4524], ["C", 0.8333, 0.0, 0.4524], ["C", 0.6667, 0.1667, 0.4524], ["C", 0.8333, 0.5, 0.4524], ["C", 0.0, 0.8333, 0.4524], ["C", 0.0, 0.3333, 0.4524], ["Si", 0.1667, 0.6667, 0.4131], ["Si", 0.3333, 0.0, 0.4131], ["Si", 0.1667, 0.1667, 0.4131], ["Si", 0.3333, 0.5, 0.4131], ["Si", 0.5, 0.8333, 0.4131], ["Si", 0.5, 0.3333, 0.4131], ["Si", 0.6667, 0.6667, 0.4131], ["Si", 0.8333, 0.0, 0.4131], ["Si", 0.6667, 0.1667, 0.4131], ["Si", 0.8333, 0.5, 0.4131], ["Si", 0.0, 0.8333, 0.4131], ["Si", 0.0, 0.3333, 0.4131], ["C", 1.0, 0.5, 0.4001], ["C", 0.1667, 0.8333, 0.4001], ["C", 0.0, 0.0, 0.4001], ["C", 0.1667, 0.3333, 0.4001], ["C", 0.3333, 0.6667, 0.4001], ["C", 0.3333, 0.1667, 0.4001], ["C", 0.5, 0.5, 0.4001], ["C", 0.6667, 0.8333, 0.4001], ["C", 0.5, 1.0, 0.4001], ["C", 0.6667, 0.3333, 0.4001], ["C", 0.8333, 0.6667, 0.4001], ["C", 0.8333, 0.1667, 0.4001], ["Si", 1.0, 0.5, 0.3607], ["Si", 0.1667, 0.8333, 0.3607], ["Si", 0.0, 0.0, 0.3607], ["Si", 0.1667, 0.3333, 0.3607], ["Si", 0.3333, 0.6667, 0.3607], ["Si", 0.3333, 0.1667, 0.3607], ["Si", 0.5, 0.5, 0.3607], ["Si", 0.6667, 0.8333, 0.3607], ["Si", 0.5, 1.0, 0.3607], ["Si", 0.6667, 0.3333, 0.3607], ["Si", 0.8333, 0.6667, 0.3607], ["Si", 0.8333, 0.1667, 0.3607], ["C", 0.1667, 0.6667, 0.3476], ["C", 0.3333, 0.0, 0.3476], ["C", 0.1667, 0.1667, 0.3476], ["C", 0.3333, 0.5, 0.3476], ["C", 0.5, 0.8333, 0.3476], ["C", 0.5, 0.3333, 0.3476], ["C", 0.6667, 0.6667, 0.3476], ["C", 0.8333, 0.0, 0.3476], ["C", 0.6667, 0.1667, 0.3476], ["C", 0.8333, 0.5, 0.3476], ["C", 0.0, 0.8333, 0.3476], ["C", 0.0, 0.3333, 0.3476], ["H", 0.1667, 0.6667, 0.3253], ["H", 0.3333, 0.0, 0.3253], ["H", 0.1667, 0.1667, 0.3253], ["H", 0.3333, 0.5, 0.3253], ["H", 0.5, 0.8333, 0.3253], ["H", 0.5, 0.3333, 0.3253], ["H", 0.6667, 0.6667, 0.3253], ["H", 0.8333, 0.0, 0.3253], ["H", 0.6667, 0.1667, 0.3253], ["H", 0.8333, 0.5, 0.3253], ["H", 0.0, 0.8333, 0.3253], ["H", 0.0, 0.3333, 0.3253], ["Si", 0.0021, 0.5026, 0.0005], ["Si", 0.1692, 0.8395, 0.9996], ["Si", 0.0017, 0.0015, 0.0003], ["Si", 0.1643, 0.3335, 0.0021], ["Si", 0.3333, 0.6741, 0.9992], ["Si", 0.3347, 0.1683, 0.0013], ["Si", 0.4905, 0.4984, 0.9976], ["Si", 0.6712, 0.8328, 0.9979], ["Si", 0.5001, 0.0033, 0.0013], ["Si", 0.664, 0.3336, 0.0004], ["Si", 0.8349, 0.6689, 0.0004], ["Si", 0.8376, 0.1781, 0.9972], ["C", 0.1672, 0.6717, 0.0128], ["C", 0.3342, 0.0022, 0.0144], ["C", 0.167, 0.1668, 0.0139], ["C", 0.3314, 0.5049, 0.0128], ["C", 0.5042, 0.836, 0.0121], ["C", 0.499, 0.3377, 0.0128], ["C", 0.6631, 0.6638, 0.0119], ["C", 0.8344, 0.0052, 0.0109], ["C", 0.6685, 0.1692, 0.0129], ["C", 0.8329, 0.5006, 0.0127], ["C", 0.0013, 0.8356, 0.0135], ["C", 0.9995, 0.3359, 0.0139], ["Si", 0.1669, 0.6676, 0.0522], ["Si", 0.3332, 0.0002, 0.0529], ["Si", 0.1665, 0.1661, 0.0528], ["Si", 0.3336, 0.5016, 0.0521], ["Si", 0.5011, 0.8335, 0.0519], ["Si", 0.5, 0.3347, 0.0522], ["Si", 0.6653, 0.6657, 0.0516], ["Si", 0.8332, 0.0012, 0.0513], ["Si", 0.6675, 0.1671, 0.0522], ["Si", 0.8331, 0.5, 0.0522], ["Si", 0.0005, 0.8338, 0.0524], ["Si", 0.9992, 0.3333, 0.0526], ["C", 0.1667, 0.5, 0.0654], ["C", 0.3333, 0.8333, 0.0654], ["C", 0.1667, 1.0, 0.0654], ["C", 0.3333, 0.3333, 0.0654], ["C", 0.5, 0.6667, 0.0654], ["C", 0.5, 0.1667, 0.0654], ["C", 0.6667, 0.5, 0.0654], ["C", 0.8333, 0.8333, 0.0654], ["C", 0.6667, 1.0, 0.0654], ["C", 0.8333, 0.3333, 0.0654], ["C", 0.0, 0.6667, 0.0654], ["C", 0.0, 0.1667, 0.0654], ["Si", 0.1667, 0.5, 0.1048], ["Si", 0.3333, 0.8333, 0.1048], ["Si", 0.1667, 1.0, 0.1048], ["Si", 0.3333, 0.3333, 0.1048], ["Si", 0.5, 0.6667, 0.1048], ["Si", 0.5, 0.1667, 0.1048], ["Si", 0.6667, 0.5, 0.1048], ["Si", 0.8333, 0.8333, 0.1048], ["Si", 0.6667, 1.0, 0.1048], ["Si", 0.8333, 0.3333, 0.1048], ["Si", 0.0, 0.6667, 0.1048], ["Si", 0.0, 0.1667, 0.1048], ["C", 0.1667, 0.6667, 0.1179], ["C", 0.3333, 0.0, 0.1179], ["C", 0.1667, 0.1667, 0.1179], ["C", 0.3333, 0.5, 0.1179], ["C", 0.5, 0.8333, 0.1179], ["C", 0.5, 0.3333, 0.1179], ["C", 0.6667, 0.6667, 0.1179], ["C", 0.8333, 0.0, 0.1179], ["C", 0.6667, 0.1667, 0.1179], ["C", 0.8333, 0.5, 0.1179], ["C", 0.0, 0.8333, 0.1179], ["C", 0.0, 0.3333, 0.1179], ["Si", 0.1667, 0.6667, 0.1572], ["Si", 0.3333, 0.0, 0.1572], ["Si", 0.1667, 0.1667, 0.1572], ["Si", 0.3333, 0.5, 0.1572], ["Si", 0.5, 0.8333, 0.1572], ["Si", 0.5, 0.3333, 0.1572], ["Si", 0.6667, 0.6667, 0.1572], ["Si", 0.8333, 0.0, 0.1572], ["Si", 0.6667, 0.1667, 0.1572], ["Si", 0.8333, 0.5, 0.1572], ["Si", 0.0, 0.8333, 0.1572], ["Si", 0.0, 0.3333, 0.1572], ["C", 1.0, 0.5, 0.1702], ["C", 0.1667, 0.8333, 0.1702], ["C", 0.0, 0.0, 0.1702], ["C", 0.1667, 0.3333, 0.1702], ["C", 0.3333, 0.6667, 0.1702], ["C", 0.3333, 0.1667, 0.1702], ["C", 0.5, 0.5, 0.1702], ["C", 0.6667, 0.8333, 0.1702], ["C", 0.5, 1.0, 0.1702], ["C", 0.6667, 0.3333, 0.1702], ["C", 0.8333, 0.6667, 0.1702], ["C", 0.8333, 0.1667, 0.1702], ["Si", 1.0, 0.5, 0.2096], ["Si", 0.1667, 0.8333, 0.2096], ["Si", 0.0, 0.0, 0.2096], ["Si", 0.1667, 0.3333, 0.2096], ["Si", 0.3333, 0.6667, 0.2096], ["Si", 0.3333, 0.1667, 0.2096], ["Si", 0.5, 0.5, 0.2096], ["Si", 0.6667, 0.8333, 0.2096], ["Si", 0.5, 1.0, 0.2096], ["Si", 0.6667, 0.3333, 0.2096], ["Si", 0.8333, 0.6667, 0.2096], ["Si", 0.8333, 0.1667, 0.2096], ["C", 0.1667, 0.6667, 0.2227], ["C", 0.3333, 0.0, 0.2227], ["C", 0.1667, 0.1667, 0.2227], ["C", 0.3333, 0.5, 0.2227], ["C", 0.5, 0.8333, 0.2227], ["C", 0.5, 0.3333, 0.2227], ["C", 0.6667, 0.6667, 0.2227], ["C", 0.8333, 0.0, 0.2227], ["C", 0.6667, 0.1667, 0.2227], ["C", 0.8333, 0.5, 0.2227], ["C", 0.0, 0.8333, 0.2227], ["C", 0.0, 0.3333, 0.2227], ["H", 0.1667, 0.6667, 0.245], ["H", 0.3333, 0.0, 0.245], ["H", 0.1667, 0.1667, 0.245], ["H", 0.3333, 0.5, 0.245], ["H", 0.5, 0.8333, 0.245], ["H", 0.5, 0.3333, 0.245], ["H", 0.6667, 0.6667, 0.245], ["H", 0.8333, 0.0, 0.245], ["H", 0.6667, 0.1667, 0.245], ["H", 0.8333, 0.5, 0.245], ["H", 0.0, 0.8333, 0.245], ["H", 0.0, 0.3333, 0.245], ["O", 0.7992, 0.2449, 0.6464], ["Ta", 0.813, 0.8426, 0.6319], ["O", 0.6168, 0.7272, 0.8652], ["O", 0.3411, 0.0234, 0.9256], ["O", 0.4967, 0.497, 0.6036], ["O", 0.4022, 0.4684, 0.9031], ["Ta", 0.9184, 0.4791, 0.8388], ["Ta", 0.5072, 0.5366, 0.7738], ["O", 0.5344, 0.0233, 0.6067], ["O", 0.8462, 0.6849, 0.9669], ["O", 0.2931, 0.0357, 0.6579], ["O", 0.6048, 0.6145, 0.8095], ["O", 0.8005, 0.3769, 0.8683], ["O", 0.9435, 0.2317, 0.9087], ["O", 0.1784, 0.6489, 0.7244], ["O", 0.9114, 0.5156, 0.9149], ["O", 0.0616, 0.2588, 0.6569], ["Ta", 0.7143, 0.4452, 0.8978], ["O", 0.3743, 0.5279, 0.6629], ["Nb", 0.4429, 0.189, 0.6857], ["O", 0.5541, 0.0071, 0.9199], ["Nb", 0.1858, 0.5284, 0.7468], ["O", 0.3326, 0.466, 0.8011], ["O", 0.9903, 0.9832, 0.6042], ["O", 0.38, 0.5559, 0.7483], ["O", 0.4635, 0.7751, 0.813], ["O", 0.6891, 0.8198, 0.9642], ["Nb", 0.4459, 0.6367, 0.8836], ["O", 0.446, 0.7468, 0.9134], ["O", 0.9052, 0.7714, 0.8683], ["O", 0.98, 0.4759, 0.6034], ["O", 0.7851, 0.9177, 0.9138], ["Nb", 0.361, 0.8361, 0.9358], ["O", 0.1305, 0.5388, 0.6496], ["O", 0.579, 0.3749, 0.7035], ["O", 0.7428, 0.0475, 0.7868], ["O", 0.699, 0.6625, 0.6498], ["Nb", 0.3257, 0.6508, 0.6425], ["O", 0.2828, 0.2344, 0.6879], ["O", 0.991, 0.3556, 0.7615], ["O", 0.0613, 0.6382, 0.86], ["Nb", 0.6264, 0.4841, 0.6282], ["Ta", 0.2867, 0.3921, 0.9368], ["O", 0.0748, 0.4536, 0.8258], ["O", 0.9939, 0.8978, 0.6505], ["Ta", 0.217, 0.3597, 0.681], ["O", 0.2013, 0.7529, 0.9137], ["Nb", 0.7539, 0.0729, 0.9024], ["O", 0.8003, 0.3292, 0.8093], ["O", 0.5585, 0.1072, 0.6711], ["O", 0.3397, 0.6614, 0.6039], ["O", 0.5233, 0.3428, 0.6522], ["Ta", 0.8126, 0.7886, 0.9372], ["O", 0.4897, 0.0077, 0.9673], ["O", 0.2099, 0.6286, 0.7824], ["Nb", 0.7544, 0.6868, 0.8426], ["O", 0.161, 0.4596, 0.9257], ["O", 0.4119, 0.3218, 0.7636], ["O", 0.1614, 0.322, 0.9688], ["O", 0.0126, 0.994, 0.9659], ["O", 0.2967, 0.1445, 0.6047], ["O", 0.0159, 0.8662, 0.9201], ["O", 0.0045, 0.4982, 0.9669], ["O", 0.4223, 0.1273, 0.7216], ["O", 0.8046, 0.8661, 0.823], ["O", 0.5307, 0.3092, 0.9139], ["O", 0.6704, 0.3662, 0.604], ["O", 0.1408, 0.34, 0.6043], ["Nb", 0.6518, 0.8454, 0.7999], ["O", 0.8508, 0.5974, 0.8236], ["O", 0.3369, 0.7002, 0.9653], ["O", 0.8166, 0.6719, 0.6048], ["O", 0.7315, 0.2593, 0.9184], ["O", 0.1504, 0.3843, 0.7137], ["Ta", 0.5454, 0.1733, 0.938], ["O", 0.4513, 0.4815, 0.9636], ["Ta", 0.952, 0.38, 0.9338], ["O", 0.1702, 0.8421, 0.6056], ["O", 0.6266, 0.7559, 0.7664], ["O", 0.3361, 0.1653, 0.9673], ["O", 0.85, 0.2112, 0.9636], ["O", 0.7483, 0.96, 0.6506], ["O", 0.6541, 0.5047, 0.8667], ["Ta", 0.8132, 0.2437, 0.7779], ["O", 0.8521, 0.1709, 0.6027], ["O", 0.6817, 0.8345, 0.6028], ["O", 0.2142, 0.9453, 0.8699], ["O", 0.7236, 0.0551, 0.8672], ["Ta", 0.2727, 0.5835, 0.8157], ["O", 0.7241, 0.6196, 0.9168], ["O", 0.4446, 0.84, 0.652], ["O", 0.6462, 0.3148, 0.9666], ["Nb", 0.6312, 0.0469, 0.6423], ["O", 0.2056, 0.1981, 0.9239], ["Ta", 0.083, 0.7872, 0.8848], ["O", 0.6782, 0.2502, 0.7542], ["Nb", 0.9819, 0.3344, 0.6284], ["O", 0.3118, 0.6059, 0.8569], ["O", 0.1868, 0.8623, 0.9657], ["Nb", 0.1694, 0.9852, 0.6292], ["O", 0.6601, 0.5203, 0.7547], ["Ta", 0.5576, 0.325, 0.7417], ["Nb", 0.1746, 0.0244, 0.9406]]}, "structure_after_r2scan": {"lattice_angstrom": [[9.228, 5.328, 0.0], [-9.228, 5.328, 0.0], [0.0, 0.0, 48.053]], "sites_fractional": [["Si", 0.9971, 0.4969, 0.5698], ["Si", 0.1664, 0.832, 0.5702], ["Si", 0.9967, 0.9979, 0.5697], ["Si", 0.1613, 0.333, 0.5702], ["Si", 0.3346, 0.6662, 0.5698], ["Si", 0.327, 0.1636, 0.5708], ["Si", 0.497, 0.4983, 0.5692], ["Si", 0.6673, 0.8318, 0.5694], ["Si", 0.5066, 0.0032, 0.5718], ["Si", 0.6679, 0.3374, 0.5701], ["Si", 0.8317, 0.6673, 0.5703], ["Si", 0.8339, 0.1667, 0.5699], ["C", 0.1662, 0.6656, 0.558], ["C", 0.3356, 0.9997, 0.5586], ["C", 0.1635, 0.1664, 0.5575], ["C", 0.3312, 0.4984, 0.5572], ["C", 0.5008, 0.8346, 0.5577], ["C", 0.4964, 0.3303, 0.5577], ["C", 0.6645, 0.6643, 0.5566], ["C", 0.8323, 0.9996, 0.5567], ["C", 0.6679, 0.1697, 0.5577], ["C", 0.8337, 0.5024, 0.5571], ["C", 1.0, 0.8325, 0.5572], ["C", 0.9976, 0.3324, 0.5562], ["Si", 0.1664, 0.6665, 0.5181], ["Si", 0.3342, 0.0, 0.5185], ["Si", 0.1658, 0.1667, 0.518], ["Si", 0.3328, 0.4995, 0.5178], ["Si", 0.5002, 0.8339, 0.5181], ["Si", 0.499, 0.3323, 0.5181], ["Si", 0.6663, 0.6661, 0.5177], ["Si", 0.8334, 0.0002, 0.5177], ["Si", 0.6668, 0.1673, 0.5181], ["Si", 0.8335, 0.5005, 0.5179], ["Si", 0.9998, 0.8328, 0.5179], ["Si", 0.9993, 0.3328, 0.5175], ["C", 0.1667, 0.5, 0.5049], ["C", 0.3333, 0.8333, 0.5049], ["C", 0.1667, 1.0, 0.5049], ["C", 0.3333, 0.3333, 0.5049], ["C", 0.5, 0.6667, 0.5049], ["C", 0.5, 0.1667, 0.5049], ["C", 0.6667, 0.5, 0.5049], ["C", 0.8333, 0.8333, 0.5049], ["C", 0.6667, 1.0, 0.5049], ["C", 0.8333, 0.3333, 0.5049], ["C", 0.0, 0.6667, 0.5049], ["C", 0.0, 0.1667, 0.5049], ["Si", 0.1667, 0.5, 0.4655], ["Si", 0.3333, 0.8333, 0.4655], ["Si", 0.1667, 1.0, 0.4655], ["Si", 0.3333, 0.3333, 0.4655], ["Si", 0.5, 0.6667, 0.4655], ["Si", 0.5, 0.1667, 0.4655], ["Si", 0.6667, 0.5, 0.4655], ["Si", 0.8333, 0.8333, 0.4655], ["Si", 0.6667, 1.0, 0.4655], ["Si", 0.8333, 0.3333, 0.4655], ["Si", 0.0, 0.6667, 0.4655], ["Si", 0.0, 0.1667, 0.4655], ["C", 0.1667, 0.6667, 0.4524], ["C", 0.3333, 0.0, 0.4524], ["C", 0.1667, 0.1667, 0.4524], ["C", 0.3333, 0.5, 0.4524], ["C", 0.5, 0.8333, 0.4524], ["C", 0.5, 0.3333, 0.4524], ["C", 0.6667, 0.6667, 0.4524], ["C", 0.8333, 0.0, 0.4524], ["C", 0.6667, 0.1667, 0.4524], ["C", 0.8333, 0.5, 0.4524], ["C", 0.0, 0.8333, 0.4524], ["C", 0.0, 0.3333, 0.4524], ["Si", 0.1667, 0.6667, 0.4131], ["Si", 0.3333, 0.0, 0.4131], ["Si", 0.1667, 0.1667, 0.4131], ["Si", 0.3333, 0.5, 0.4131], ["Si", 0.5, 0.8333, 0.4131], ["Si", 0.5, 0.3333, 0.4131], ["Si", 0.6667, 0.6667, 0.4131], ["Si", 0.8333, 0.0, 0.4131], ["Si", 0.6667, 0.1667, 0.4131], ["Si", 0.8333, 0.5, 0.4131], ["Si", 0.0, 0.8333, 0.4131], ["Si", 0.0, 0.3333, 0.4131], ["C", 1.0, 0.5, 0.4001], ["C", 0.1667, 0.8333, 0.4001], ["C", 0.0, 0.0, 0.4001], ["C", 0.1667, 0.3333, 0.4001], ["C", 0.3333, 0.6667, 0.4001], ["C", 0.3333, 0.1667, 0.4001], ["C", 0.5, 0.5, 0.4001], ["C", 0.6667, 0.8333, 0.4001], ["C", 0.5, 1.0, 0.4001], ["C", 0.6667, 0.3333, 0.4001], ["C", 0.8333, 0.6667, 0.4001], ["C", 0.8333, 0.1667, 0.4001], ["Si", 1.0, 0.5, 0.3607], ["Si", 0.1667, 0.8333, 0.3607], ["Si", 0.0, 0.0, 0.3607], ["Si", 0.1667, 0.3333, 0.3607], ["Si", 0.3333, 0.6667, 0.3607], ["Si", 0.3333, 0.1667, 0.3607], ["Si", 0.5, 0.5, 0.3607], ["Si", 0.6667, 0.8333, 0.3607], ["Si", 0.5, 1.0, 0.3607], ["Si", 0.6667, 0.3333, 0.3607], ["Si", 0.8333, 0.6667, 0.3607], ["Si", 0.8333, 0.1667, 0.3607], ["C", 0.1667, 0.6667, 0.3476], ["C", 0.3333, 0.0, 0.3476], ["C", 0.1667, 0.1667, 0.3476], ["C", 0.3333, 0.5, 0.3476], ["C", 0.5, 0.8333, 0.3476], ["C", 0.5, 0.3333, 0.3476], ["C", 0.6667, 0.6667, 0.3476], ["C", 0.8333, 0.0, 0.3476], ["C", 0.6667, 0.1667, 0.3476], ["C", 0.8333, 0.5, 0.3476], ["C", 0.0, 0.8333, 0.3476], ["C", 0.0, 0.3333, 0.3476], ["H", 0.1667, 0.6667, 0.3253], ["H", 0.3333, 0.0, 0.3253], ["H", 0.1667, 0.1667, 0.3253], ["H", 0.3333, 0.5, 0.3253], ["H", 0.5, 0.8333, 0.3253], ["H", 0.5, 0.3333, 0.3253], ["H", 0.6667, 0.6667, 0.3253], ["H", 0.8333, 0.0, 0.3253], ["H", 0.6667, 0.1667, 0.3253], ["H", 0.8333, 0.5, 0.3253], ["H", 0.0, 0.8333, 0.3253], ["H", 0.0, 0.3333, 0.3253], ["Si", 0.0027, 0.5004, 0.0006], ["Si", 0.169, 0.8369, 0.0005], ["Si", 0.0018, 0.9987, 0.0], ["Si", 0.1643, 0.3306, 0.0021], ["Si", 0.3348, 0.6717, 0.9997], ["Si", 0.335, 0.1655, 0.0012], ["Si", 0.4912, 0.4951, 0.9981], ["Si", 0.6718, 0.8297, 0.9979], ["Si", 0.5003, 0.0002, 0.0017], ["Si", 0.6641, 0.3308, 0.0008], ["Si", 0.8351, 0.6656, 0.0008], ["Si", 0.8381, 0.1755, 0.9973], ["C", 0.1679, 0.6693, 0.0128], ["C", 0.3348, 0.0002, 0.0145], ["C", 0.1672, 0.1643, 0.0137], ["C", 0.3316, 0.5023, 0.0127], ["C", 0.5053, 0.8339, 0.0122], ["C", 0.4992, 0.3347, 0.013], ["C", 0.6636, 0.6614, 0.012], ["C", 0.8349, 0.0028, 0.0106], ["C", 0.6689, 0.1667, 0.013], ["C", 0.8334, 0.4981, 0.0127], ["C", 0.0007, 0.8332, 0.0137], ["C", 0.0002, 0.3339, 0.0139], ["Si", 0.1669, 0.6671, 0.0522], ["Si", 0.3333, 0.0, 0.0529], ["Si", 0.1664, 0.1655, 0.0527], ["Si", 0.3334, 0.501, 0.0522], ["Si", 0.5015, 0.8332, 0.052], ["Si", 0.4998, 0.334, 0.0523], ["Si", 0.6653, 0.6651, 0.0517], ["Si", 0.8333, 0.0009, 0.0513], ["Si", 0.6676, 0.1665, 0.0522], ["Si", 0.8331, 0.4994, 0.0522], ["Si", 0.0004, 0.8335, 0.0525], ["Si", 0.9993, 0.3329, 0.0526], ["C", 0.1667, 0.5, 0.0654], ["C", 0.3333, 0.8333, 0.0654], ["C", 0.1667, 1.0, 0.0654], ["C", 0.3333, 0.3333, 0.0654], ["C", 0.5, 0.6667, 0.0654], ["C", 0.5, 0.1667, 0.0654], ["C", 0.6667, 0.5, 0.0654], ["C", 0.8333, 0.8333, 0.0654], ["C", 0.6667, 1.0, 0.0654], ["C", 0.8333, 0.3333, 0.0654], ["C", 0.0, 0.6667, 0.0654], ["C", 0.0, 0.1667, 0.0654], ["Si", 0.1667, 0.5, 0.1048], ["Si", 0.3333, 0.8333, 0.1048], ["Si", 0.1667, 1.0, 0.1048], ["Si", 0.3333, 0.3333, 0.1048], ["Si", 0.5, 0.6667, 0.1048], ["Si", 0.5, 0.1667, 0.1048], ["Si", 0.6667, 0.5, 0.1048], ["Si", 0.8333, 0.8333, 0.1048], ["Si", 0.6667, 1.0, 0.1048], ["Si", 0.8333, 0.3333, 0.1048], ["Si", 0.0, 0.6667, 0.1048], ["Si", 0.0, 0.1667, 0.1048], ["C", 0.1667, 0.6667, 0.1179], ["C", 0.3333, 0.0, 0.1179], ["C", 0.1667, 0.1667, 0.1179], ["C", 0.3333, 0.5, 0.1179], ["C", 0.5, 0.8333, 0.1179], ["C", 0.5, 0.3333, 0.1179], ["C", 0.6667, 0.6667, 0.1179], ["C", 0.8333, 0.0, 0.1179], ["C", 0.6667, 0.1667, 0.1179], ["C", 0.8333, 0.5, 0.1179], ["C", 0.0, 0.8333, 0.1179], ["C", 0.0, 0.3333, 0.1179], ["Si", 0.1667, 0.6667, 0.1572], ["Si", 0.3333, 0.0, 0.1572], ["Si", 0.1667, 0.1667, 0.1572], ["Si", 0.3333, 0.5, 0.1572], ["Si", 0.5, 0.8333, 0.1572], ["Si", 0.5, 0.3333, 0.1572], ["Si", 0.6667, 0.6667, 0.1572], ["Si", 0.8333, 0.0, 0.1572], ["Si", 0.6667, 0.1667, 0.1572], ["Si", 0.8333, 0.5, 0.1572], ["Si", 0.0, 0.8333, 0.1572], ["Si", 0.0, 0.3333, 0.1572], ["C", 1.0, 0.5, 0.1702], ["C", 0.1667, 0.8333, 0.1702], ["C", 0.0, 0.0, 0.1702], ["C", 0.1667, 0.3333, 0.1702], ["C", 0.3333, 0.6667, 0.1702], ["C", 0.3333, 0.1667, 0.1702], ["C", 0.5, 0.5, 0.1702], ["C", 0.6667, 0.8333, 0.1702], ["C", 0.5, 1.0, 0.1702], ["C", 0.6667, 0.3333, 0.1702], ["C", 0.8333, 0.6667, 0.1702], ["C", 0.8333, 0.1667, 0.1702], ["Si", 1.0, 0.5, 0.2096], ["Si", 0.1667, 0.8333, 0.2096], ["Si", 0.0, 0.0, 0.2096], ["Si", 0.1667, 0.3333, 0.2096], ["Si", 0.3333, 0.6667, 0.2096], ["Si", 0.3333, 0.1667, 0.2096], ["Si", 0.5, 0.5, 0.2096], ["Si", 0.6667, 0.8333, 0.2096], ["Si", 0.5, 1.0, 0.2096], ["Si", 0.6667, 0.3333, 0.2096], ["Si", 0.8333, 0.6667, 0.2096], ["Si", 0.8333, 0.1667, 0.2096], ["C", 0.1667, 0.6667, 0.2227], ["C", 0.3333, 0.0, 0.2227], ["C", 0.1667, 0.1667, 0.2227], ["C", 0.3333, 0.5, 0.2227], ["C", 0.5, 0.8333, 0.2227], ["C", 0.5, 0.3333, 0.2227], ["C", 0.6667, 0.6667, 0.2227], ["C", 0.8333, 0.0, 0.2227], ["C", 0.6667, 0.1667, 0.2227], ["C", 0.8333, 0.5, 0.2227], ["C", 0.0, 0.8333, 0.2227], ["C", 0.0, 0.3333, 0.2227], ["H", 0.1667, 0.6667, 0.245], ["H", 0.3333, 0.0, 0.245], ["H", 0.1667, 0.1667, 0.245], ["H", 0.3333, 0.5, 0.245], ["H", 0.5, 0.8333, 0.245], ["H", 0.5, 0.3333, 0.245], ["H", 0.6667, 0.6667, 0.245], ["H", 0.8333, 0.0, 0.245], ["H", 0.6667, 0.1667, 0.245], ["H", 0.8333, 0.5, 0.245], ["H", 0.0, 0.8333, 0.245], ["H", 0.0, 0.3333, 0.245], ["O", 0.8262, 0.2657, 0.6481], ["Ta", 0.8182, 0.837, 0.6313], ["O", 0.6267, 0.706, 0.8645], ["O", 0.3455, 0.0134, 0.9258], ["O", 0.4966, 0.4932, 0.604], ["O", 0.4067, 0.4624, 0.9043], ["Ta", 0.9284, 0.4494, 0.8402], ["Ta", 0.5098, 0.498, 0.7732], ["O", 0.5376, 0.016, 0.606], ["O", 0.846, 0.6766, 0.9671], ["O", 0.2997, 0.0189, 0.6559], ["O", 0.6099, 0.5755, 0.8085], ["O", 0.803, 0.3601, 0.8692], ["O", 0.9477, 0.2293, 0.9087], ["O", 0.1667, 0.6116, 0.7272], ["O", 0.9206, 0.5151, 0.9139], ["O", 0.0734, 0.2454, 0.655], ["Ta", 0.7167, 0.4352, 0.8984], ["O", 0.38, 0.5081, 0.6628], ["Nb", 0.4547, 0.1698, 0.6838], ["O", 0.5658, 0.0075, 0.9208], ["Nb", 0.184, 0.4915, 0.7478], ["O", 0.3377, 0.4263, 0.8015], ["O", 0.9898, 0.9815, 0.604], ["O", 0.3804, 0.5188, 0.7489], ["O", 0.4726, 0.7378, 0.8113], ["O", 0.6893, 0.8131, 0.9641], ["Nb", 0.4582, 0.6283, 0.8838], ["O", 0.4582, 0.7491, 0.9119], ["O", 0.9002, 0.7262, 0.8694], ["O", 0.988, 0.4785, 0.6036], ["O", 0.7927, 0.912, 0.914], ["Nb", 0.3732, 0.8306, 0.936], ["O", 0.1369, 0.5292, 0.6508], ["O", 0.5919, 0.3461, 0.703], ["O", 0.7507, 0.0096, 0.786], ["O", 0.7008, 0.6589, 0.6497], ["Nb", 0.3394, 0.64, 0.6425], ["O", 0.2946, 0.2138, 0.6869], ["O", 0.9943, 0.3163, 0.7616], ["O", 0.0707, 0.6118, 0.8608], ["Nb", 0.6285, 0.4799, 0.6281], ["Ta", 0.288, 0.3782, 0.9375], ["O", 0.0858, 0.4188, 0.828], ["O", 0.9974, 0.8929, 0.6502], ["Ta", 0.2263, 0.3378, 0.6801], ["O", 0.2051, 0.7377, 0.9164], ["Nb", 0.7612, 0.0675, 0.9031], ["O", 0.8141, 0.2919, 0.8109], ["O", 0.5744, 0.1029, 0.6649], ["O", 0.342, 0.6637, 0.6037], ["O", 0.5283, 0.3379, 0.6519], ["Ta", 0.814, 0.7792, 0.9376], ["O", 0.4908, 0.0014, 0.9675], ["O", 0.2114, 0.591, 0.7834], ["Nb", 0.7557, 0.6494, 0.8425], ["O", 0.167, 0.4535, 0.9261], ["O", 0.4155, 0.2831, 0.7625], ["O", 0.1586, 0.3149, 0.9687], ["O", 0.0122, 0.9869, 0.9654], ["O", 0.2988, 0.1447, 0.6048], ["O", 0.0152, 0.8483, 0.9204], ["O", 0.0073, 0.4967, 0.9669], ["O", 0.4313, 0.0951, 0.7186], ["O", 0.8098, 0.8277, 0.8219], ["O", 0.5315, 0.3015, 0.9142], ["O", 0.6717, 0.3606, 0.604], ["O", 0.1435, 0.338, 0.6039], ["Nb", 0.6595, 0.8072, 0.7983], ["O", 0.8569, 0.5617, 0.8241], ["O", 0.3434, 0.6974, 0.9655], ["O", 0.8187, 0.6704, 0.6046], ["O", 0.7373, 0.2619, 0.9193], ["O", 0.1591, 0.3619, 0.7128], ["Ta", 0.5484, 0.1687, 0.9387], ["O", 0.4517, 0.4736, 0.964], ["Ta", 0.9601, 0.3786, 0.9342], ["O", 0.1671, 0.8377, 0.605], ["O", 0.6336, 0.7148, 0.765], ["O", 0.3359, 0.1597, 0.967], ["O", 0.8522, 0.2084, 0.9635], ["O", 0.761, 0.9643, 0.6494], ["O", 0.6429, 0.4732, 0.8661], ["Ta", 0.8179, 0.2061, 0.7789], ["O", 0.8391, 0.1683, 0.6042], ["O", 0.6815, 0.8318, 0.6031], ["O", 0.2084, 0.9142, 0.8722], ["O", 0.7308, 0.0471, 0.868], ["Ta", 0.2795, 0.5457, 0.816], ["O", 0.7221, 0.6081, 0.9169], ["O", 0.4429, 0.8141, 0.6551], ["O", 0.6462, 0.3102, 0.967], ["Nb", 0.6747, 0.0724, 0.6368], ["O", 0.2052, 0.1841, 0.9242], ["Ta", 0.0808, 0.7533, 0.8869], ["O", 0.6777, 0.2126, 0.7563], ["Nb", 0.0075, 0.3522, 0.63], ["O", 0.3247, 0.5882, 0.8565], ["O", 0.1844, 0.8594, 0.9665], ["Nb", 0.1729, 0.9823, 0.6284], ["O", 0.664, 0.4811, 0.754], ["Ta", 0.5628, 0.2871, 0.7412], ["Nb", 0.1745, 0.0085, 0.9409]]}, "definitions": "The barrier for holes is the channel's valence edge less the insulator's, and that for electrons is the insulator's conduction edge less the channel's. By our own rule, the glass's valence edge passes over one filled level for every 20 anions, which in oxides usually puts it 0.2 to 0.7 eV under the highest, and with nitrogen can put it further. Its conduction edge passes over up to as many empty levels that are spread over fewer than ten atoms.", "run_times": ["r²SCAN and HSE06 on the channel's crystal (8 atoms): 8 s on 16 vCPUs (Intel Xeon).", "melt, quench and vibrations of the glass with PET-MAD, 6 runs (98 atoms): 1,525 to 1,622 s each on 4 vCPUs (AMD EPYC).", "r²SCAN relaxation of the glass in the DFT code, 6 runs (98 atoms): 204 to 607 s each on 16 vCPUs (AMD EPYC, Intel Xeon).", "levels of the glass in the DFT code, once with HSE06 and twice with dielectric-dependent PBE0, 6 runs (98 atoms): 235 to 574 s each on 16 vCPUs (AMD EPYC, Intel Xeon).", "melt and quench of the insulator on the channel with PET-MAD, 10 runs (271 atoms): 747 to 1,619 s each on 16 vCPUs (AMD EPYC, Intel Xeon).", "r²SCAN relaxation of the stack in the DFT code, 10 runs (367 atoms): 195 to 731 s each on 16 vCPUs (AMD EPYC, Intel Xeon)."]}